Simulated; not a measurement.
{"formula": "TbSF", "space_group": "P4/nmm", "property": "point defect", "of": {"defect": "S vacancy"}, "method": {"name": "HSE06 supercell at one k-point, with the atoms held where r²SCAN left them after a search in PBEsol, and corrected for its size", "program": "VASP 6.6.1, with our DFT code for the band gap and the permittivities, and pydefect 0.10.1 for the correction", "known_error": "Seven anion vacancies' levels were 0.5 eV from measured ones on average."}, "notes": ["Charges from +2 to 0 were calculated, in a supercell of 48 atoms whose images lie 10.2 Å apart. There, at one mean-value k-point, away from Γ, VASP relaxed six defect structures with PBEsol, and then, with r²SCAN, the best at each charge that the defect held. A relaxation stops, often at its first step in the second functional, once it is predicted to gain under 4 meV more in the first or 8 meV in the second, and that gain is counted. One that runs out of steps may have up to 50 meV left. The size correction (after Kumagai and Oba) uses a static permittivity of 13.9 to 15.7 by axis.", "A shallow level's depth isn't the hybrid's own, since the model takes its mass and permittivity from the study in r²SCAN.", "The remaining notes are on the crystal's structure and ground state.", "Tb is calculated as trivalent, with its 4f electrons held in the core, so their moment and levels are left out. Its PAW file is pslibrary's, regenerated with an added f projector that was set by agreement with VASP.", "Tb's filled 4f level can really lie above the anions' bands, and narrow the gap greatly.", "The gap in r²SCAN is typically 20 to 30% too narrow, by our tests."], "caution": "Some of these results are doubtful; see the notes after them.", "structure": {"origin_choice": 2, "cell": {"a": 3.791, "c": 6.813}, "sites": [["Tb", "2c", 0.25, 0.25, 0.2265], ["S", "2c", 0.25, 0.25, 0.6459], ["F", "2a", 0.75, 0.25, 0]], "relaxed_in": "r²SCAN", "starting_structure": "a measured one from the Crystallography Open Database"}, "values": {"host_band_gap_eV": 2.17, "stable_charges": [2, 1, 0], "further_charges_may_be_stable": true, "transition_levels": [{"charges": "+2/+1", "above_valence_band_eV": 2.08, "below_conduction_band_eV": 0.09, "kind": "shallow donor"}, {"charges": "+1/0", "above_valence_band_eV": 2.15, "below_conduction_band_eV": 0.02, "kind": "shallow donor"}]}, "ground_state": {"method": "r²SCAN", "program": "our DFT code", "energy_above_hull_meV_per_atom": 0, "magnetic_order_without_4f_moments": "none"}, "notes_on_the_results": {"notes": ["VASP then ran HSE06 on three of the defect's structures and on the perfect cell, with the atoms held. Those are the states that were stable in r²SCAN or might become so, and the hybrid hasn't tested any other charge. The valence-band top is the perfect cell's highest level, moved by r²SCAN's step from its k-point to the true top, and the gap of 2.2 eV is HSE06's by our DFT code. The 4f electrons of Tb are held in the core, so any band edge, level or trapping that they would bring is left out.", "As the Fermi level rises through the gap, the defect's charge goes from +2 to +1, then 0. (+2/+1) is shallow: no deeper state of its electron was found, and a hydrogen-like model with a calculated band mass of 0.39 free-electron masses binds it by roughly 0.092 eV. (+1/0) is shallow: no deeper state of its electron was found, and a hydrogen-like model with a calculated band mass of 0.39 free-electron masses binds it by roughly 0.023 eV. No negative state was found to be stable in the gap.", "Counting from the valence-band top, the study from r²SCAN's energies, in the same gap, has (+2/+1) at 1.97 eV; (+1/0) not settled.", "At a charge of +2, its 5 nearest Tb (at first 2.82 to 2.86 Å away) move about 0.15 Å outwards, its 4 nearest F (at first 3.07 Å away) move about 0.2 Å inwards, and its 4 nearest S (at first 3.34 Å away) move about 0.15 Å inwards.", "No run was made at a negative charge, since the search stops where PBEsol shows no level of the defect's own for more electrons, so such a state isn't ruled out."]}, "run_times": {"this_property": ["Our DFT code, r²SCAN single point (6 atoms, 100 k-points): 4 s on 4 vCPUs (AMD EPYC).", "Our DFT code, HSE06 single point (6 atoms, 108 k-points): 9 s on 16 vCPUs (AMD EPYC).", "Our DFT code, r²SCAN single point with band energies (6 atoms, 216 k-points, bands at 4 k-points): 4 s on 4 vCPUs (AMD EPYC).", "Our DFT code, r²SCAN DFPT Γ-point phonons, permittivity and Born charges with their ground state (6 atoms, 150 k-points, 600-point k-mesh for the field's response in a reduced basis, 1,568-point k-mesh for the sum of the electric susceptibility): 98 s on 4 vCPUs (AMD EPYC).", "pydefect, finite-size charge corrections, 8 runs: 2 s each on 4 vCPUs, summing to 16 s.", "Its runs, timed or not, include those on the perfect crystal, and the semilocal search for the defect's structures."]}}